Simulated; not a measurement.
{"formula": "Li2BaGeSe2S2", "space_group": "C2", "property": "refractive index and optical absorption", "method": {"name": "r²SCAN by independent particles, moved to HSE06's gap, without excitons, local fields, phonons or spin–orbit coupling", "program": "dft", "known_error": "In our tests on 54 crystals with direct gaps over 1.2 eV, it missed the refractive index measured below the gap by 3% on average, while Abbe numbers were about a quarter too high, and absorption near the edge was often only half the measured."}, "notes": ["The onsets share the error of HSE06's gap. In our tests on 150 semiconductors to which it gave 1 to 4 eV, HSE06 missed the measured gap by 0.3 eV on average, and was up to about 1 eV too narrow in ionic ones.", "Coordinates of k are in the reciprocal axes of the conventional cell.", "The remaining notes are on the crystal's structure and ground state.", "The gap in r²SCAN is typically 20 to 30% too narrow, by our tests."], "structure": {"cell": {"a": 10.67, "b": 6.833, "c": 6.833, "beta": 128.83}, "sites": [["Li", "4c", 0.2493, 0, 0.2664], ["Ba", "2a", 0, 0.492, 0], ["Ge", "2b", 0, 0.0147, 0.5], ["Se", "4c", 0.1585, 0.8108, 0.8554], ["S", "4c", 0.1605, 0.1971, 0.4711]], "relaxed_in": "r²SCAN", "starting_structure": "a calculated one from the Open Quantum Materials Database"}, "values": {"refractive_index_at_long_wavelengths": 2.22, "electronic_permittivity": 4.91, "refractive_index_at_589_nm": 2.32, "refractive_index_at_589_nm_by_polarisation": {"at 8° from a": 2.29, "along b": 2.33, "nearly perpendicular to the ab plane": 2.33}, "birefringence_at_long_wavelengths": 0.029, "birefringence_at_589_nm": 0.04, "abbe_number": null, "onset_of_direct_absorption_at_1_per_μm_eV": 3.71, "onset_above_band_gap_eV": 1.06, "onset_of_direct_absorption_at_10_per_μm_eV": 4.16, "direct_absorption_at_589_nm_per_μm": 0, "efficiency_of_an_ideal_solar_cell_0.5_μm_thick_by_direct_absorption_percent": 1.0}, "ground_state": {"method": "r²SCAN", "program": "dft", "energy_above_hull_meV_per_atom": 5, "magnetic_order": "none"}, "notes_on_the_results": {"notes": ["Every transition is moved up by 0.58 eV, which makes the least direct gap 2.66 eV, as in HSE06. That is also its band gap.", "The transition across r²SCAN's least direct gap, at the zone-boundary point k = (1, 0, 0), is forbidden or nearly so: its Kane energy 2|p|²/m is under 0.01 eV. The first transition at that point whose mean Kane energy is 1 eV or more lies 2.31 eV higher.", "Direct absorption that is under 1 per μm, but can still matter in a thick piece, begins at the least direct gap of 2.66 eV.", "Some polarisation reaches 1 per μm at 3.67 eV, and at 3.80 eV all of them do, a spread of 0.13 eV. The first polarisation lies at 12° from c and the last at 28° from a, 89° apart.", "Up to 10 eV, the mean ε₂, smoothed by 0.1 eV, has peaks of 4.7 at 4.5 eV and 11 at 6.7 eV.", "The mean index rises by 0.0811 from 656 to 486 nm, for an Abbe number of 16.2, which doesn't count, since the crystal absorbs at or near those wavelengths.", "Sunlight (AM1.5G) offers 4.4 mA/cm² above the band gap of 2.66 eV, of which a film 500 nm thick on a mirror, with no reflection at its front, absorbs 0.5. With only the radiative loss of a perfect absorber with that gap, a film's efficiency would be 1.0%."]}, "run_times": {"this_property": ["HSE06 single point with band energies (8 atoms, 60 k-points, bands at 4 k-points): 29 s on 16 vCPUs (Intel Xeon).", "r²SCAN single point with independent-particle optics (8 atoms, 96 k-points, 48-point k-mesh for the optics, 79 bands, k·p interpolation between the k-points): 82 s on 4 vCPUs (Intel Xeon).", "r²SCAN single point with independent-particle optics (8 atoms, 96 k-points, 1 k-point for the optics, 20 empty bands): 26 s on 4 vCPUs (Intel Xeon).", "Together these used 15 vCPU-minutes."]}}